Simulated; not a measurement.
{"material": "amorphous C₆₄Si₂₂H₁₄ at 2.324 g/cm³", "nominal_atomic_percent": {"C": 64.0, "H": 14.0, "Si": 22.0}, "how_its_cells_were_made": "Learned potentials (NEPs) cooled 6 melts of about 114 atoms (starting temperature 3900 to 4000 K) at 8.8 to 34 K/ps, at the stated density. Of several coolings of each, the amorphous one of lowest energy was annealed by the learned potential PET-MAD. The amorphous ones were 3 from NEP89. VASP, in r²SCAN+rVV10 without spin, then relaxed each glass's atoms at 0 K. Springs hindered gas molecules from forming while it was hot. The density is an input. So fast a quench leaves far more dangling bonds than a real film has, and the composition may really crystallise or unmix.", "cell": "Number 3 of 3. One cell's values scatter about the glass's.", "atoms_in_the_cell": {"C": 73, "H": 16, "Si": 25}, "structure": {"method": "A learned potential's quench, last relaxed in r²SCAN+rVV10 by our DFT code.", "cubic_cell_side_angstrom": 10.446, "positions_angstrom": {"C": [[5.68, 3.01, 6.23], [1.82, 9.21, 6.42], [1.12, 6.89, 3.48], [6.77, 8.88, 6.68], [0.6, 10.17, 3.91], [2.2, 1.54, 3.73], [10.3, 9.49, 9.06], [5.25, 0.59, 0.32], [9.39, 2.45, 6.75], [6.84, 9.01, 2.63], [9.54, 0.06, 6.95], [1.84, 6.44, 4.72], [2.3, 10.39, 5.72], [1.32, 1.34, 9.46], [2.8, 0.02, 0.43], [8.97, 1.15, 6.31], [8.57, 5.97, 6.28], [7.86, 9.84, 0.5], [2.14, 5.68, 9.46], [3.03, 6.14, 10.35], [0.82, 8.54, 0.76], [5.77, 2.0, 8.68], [0.1, 4.98, 7.55], [4.11, 6.53, 5.77], [3.82, 0.99, 0.27], [5.99, 2.51, 3.3], [5.64, 6.9, 5.77], [3.26, 6.78, 4.54], [2.35, 2.39, 9.42], [10.21, 9.2, 4.42], [6.18, 3.43, 2.34], [5.46, 3.25, 9.39], [3.5, 2.22, 10.28], [4.35, 9.09, 1.66], [7.64, 0.95, 5.52], [3.4, 7.55, 3.35], [8.18, 3.92, 4.96], [5.39, 9.69, 0.98], [6.94, 8.96, 5.33], [6.35, 7.77, 4.64], [7.66, 5.36, 5.19], [6.16, 2.04, 7.32], [1.56, 0.2, 10.23], [10.29, 2.56, 7.85], [6.57, 10.09, 7.39], [5.67, 0.72, 9.31], [5.48, 4.52, 6.23], [1.95, 8.51, 1.59], [6.14, 7.62, 7.14], [3.57, 2.28, 3.86], [6.73, 9.06, 1.14], [7.49, 10.05, 3.32], [4.39, 3.35, 10.23], [3.5, 0.68, 6.3], [4.8, 1.56, 3.28], [7.39, 10.14, 4.7], [3.02, 9.38, 1.25], [0.21, 1.41, 8.62], [6.29, 5.49, 5.73], [5.82, 8.24, 3.34], [9.02, 3.67, 6.16], [0.68, 9.54, 10.2], [6.77, 0.89, 6.79], [10.1, 0.18, 8.27], [9.49, 4.9, 6.65], [1.7, 0.4, 4.56], [2.13, 7.65, 2.73], [5.87, 10.0, 8.59], [4.57, 8.18, 2.78], [0.38, 3.79, 8.22], [5.82, 5.71, 0.61], [3.13, 4.13, 6.18], [4.13, 5.05, 6.23]], "H": [[5.55, 3.25, 1.46], [8.01, 0.38, 2.76], [2.74, 2.49, 8.38], [3.29, 7.2, 10.4], [3.75, 8.23, 8.68], [4.42, 0.14, 6.0], [5.02, 0.64, 3.84], [5.87, 1.3, 0.89], [7.74, 0.47, 0.61], [0.5, 10.41, 2.85], [4.55, 1.25, 2.27], [7.97, 9.65, 9.88], [8.81, 9.61, 0.99], [9.01, 6.94, 6.03], [3.49, 0.58, 7.39], [2.1, 1.24, 2.68]], "Si": [[8.57, 6.69, 9.89], [7.35, 6.31, 7.78], [7.69, 6.57, 3.74], [1.86, 4.61, 5.0], [1.11, 3.67, 1.47], [10.4, 9.05, 6.24], [8.59, 4.43, 0.16], [9.31, 3.81, 3.35], [1.48, 3.99, 9.65], [0.9, 2.94, 3.88], [3.09, 3.94, 2.9], [3.89, 2.46, 5.74], [9.7, 7.79, 3.41], [6.58, 4.72, 9.5], [6.91, 2.58, 4.86], [0.23, 5.55, 2.4], [5.24, 8.26, 8.73], [9.46, 2.55, 1.32], [9.91, 7.89, 8.27], [2.41, 7.52, 6.43], [7.08, 5.05, 1.88], [6.38, 7.41, 0.12], [1.17, 6.43, 8.09], [4.12, 4.96, 0.82], [9.91, 7.37, 1.15]]}}, "density": {"method": "It's an input.", "g_per_cm3": 2.32}, "pressure": {"method": "The static pressure at that density, in r²SCAN+rVV10 by our DFT code.", "known_error": "It was within 1.5 GPa of VASP's in 19 films. It depends on the quench, and isn't a prediction of a deposited film's stress.", "gpa": 3.8}, "thermal_conductivity": {"method": "Calculated by the harmonic theory of Allen and Feldman, in r²SCAN+rVV10 without spin, by our plane-wave PAW DFT code. That relaxed the cell's atoms again at its volume, to 0.003 eV/Å, and found its force constants by perturbation theory, at 500 eV and the k-point (¼, ¼, ¼). They were interpolated to 4×4×4 wavevectors. The long-ranged forces of the Born charges are left out in this cell, where the filled and empty levels at that k-point, which may be a defect's, lie within 0.5 eV, and the levels there are smeared by 0.05 eV. A mode's diffusivity sums its couplings to the others by the heat flux, and we gave that sum's delta function a Gaussian's standard deviation of 2 meV, which is four spacings of the lower half of the modes. The modes have Bose–Einstein statistics, and the structure is frozen at every temperature. Anharmonicity, the long free paths of sound waves, any electrons' heat and a film's interfaces are left out.", "known_error": "It failed its check, and can read far too low. For 17 films of silicon nitride, silicon and carbon at room temperature, it gave a median 0.7 of the measured value, and 0.4 to 1.0 for eight in ten. It told them apart no better than one constant does. Hydrogenated silicon came out at a third of the measured value, and a bulk diamond-like carbon at under a tenth. Three carbon films read 0.8 to 1.5 at room temperature, and 0.4 to 0.9 at 100 K.", "at_300_k_w_per_m_k": 0.959, "along_x_y_and_z_at_300_k_w_per_m_k": [0.827, 1.08, 0.973], "by_temperature_w_per_m_k": {"100 K": 0.372, "150 K": 0.578, "200 K": 0.74, "250 K": 0.864, "300 K": 0.959, "400 K": 1.09, "500 K": 1.17, "600 K": 1.23}}, "notes_on_the_results": {"remarks": ["3 of the 6 melts ended with crystallites or stacked layers, and are left out."]}, "run_times": ["r²SCAN+rVV10 relaxation, perturbation theory and Allen–Feldman sums in our DFT code (114 atoms): 494 s on 16 vCPUs (AMD EPYC)."]}